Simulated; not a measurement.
{"formula": "Gd4CoCd", "space_group": "F-43m", "property": "magnetic ground state among collinear orders", "method": {"name": "r²SCAN", "program": "dft", "known_error": "On metals of V to Ni other than oxides and halides in our tests, it told rightly whether a magnet has a net moment or is an antiferromagnet in 82 of 96, made strong magnets' net moments 14% too large on average, and gave moments to 13 of 22 that have no magnetic order. Its competing phases and elements may have used any of our builds. Put on one zero, their energies agreed within 0.13 meV per atom in nine of ten, but about one magnetic run in fifty ended in another state."}, "notes": ["The moments are spins alone, and a site's is that within a sphere whose radius is about 0.4 of its atom's shortest bond.", "A label such as Gd1 counts that element's sites, in the structure's order.", "Plain r²SCAN's moments in the antiferromagnetic metals that we tested were about right where the measured ones are large, but 1 to 2 μB too high where those are about 2 μB or less. Plain r²SCAN also gives moments, small or large, to many metals that have no magnetic order."], "caution": "Some of these results are doubtful; see the notes after them.", "structure": {"cell": {"a": 13.612}, "sites": [["Gd", "16e", 0.0963, 0.0963, 0.0963], ["Gd", "24f", 0.3123, 0, 0], ["Gd", "24g", 0.5598, 0.25, 0.25], ["Co", "16e", 0.8894, 0.8894, 0.8894], ["Cd", "16e", 0.3293, 0.3293, 0.3293]], "relaxed_in": "r²SCAN", "starting_structure": "a calculated one from the Open Quantum Materials Database"}, "values": {"magnetic_order": "antiferromagnetic", "kind_of_order_is_decided_in_this_method": true, "net_moment_μB_per_formula_unit": 0.0, "site_moments_μB": {"Gd1": [7.29, -7.29], "Gd2": [7.51, -7.51, 7.45, -7.45], "Gd3": [7.26, -7.26, 7.16, -7.16], "Co": [1.14, -1.14, 1.04, -1.04]}, "list_of_orders": [{"order": "the ground state's order (spins opposed in none of the Co–Co pairs at 4.26 Å, half at 5.38 Å, none of the Gd1–Gd2 pairs at 3.47 Å and 3/4 of the Co–Gd3 pairs at 2.77 Å)", "energy_meV_per_magnetic_atom": -13.7}, {"order": "spins opposed in half of the Co–Co pairs at 4.26 Å, half at 5.38 Å, half of the Gd1–Gd2 pairs at 3.47 Å and 3/4 of the Co–Gd3 pairs at 2.77 Å", "energy_meV_per_magnetic_atom": -1.1}, {"order": "Co opposed to Gd (spins opposed in none of the Co–Co pairs at 4.26 Å, none at 5.38 Å, none of the Gd1–Gd2 pairs at 3.47 Å and all of the Co–Gd3 pairs at 2.77 Å)", "energy_meV_per_magnetic_atom": 0}]}, "ground_state": {"method": "r²SCAN", "program": "dft", "energy_above_hull_meV_per_atom": 0}, "notes_on_the_results": {"notes": ["By their coarse meshes of k-points, the list's energies can be several meV off.", "Co spins are parallel out to 4.26 Å, and opposed in half of the Co–Co pairs at 5.37 Å. Gd spins are parallel out to 3.48 Å, and opposed in 1/4 of the Gd2–Gd3 pairs at 3.60 Å and in half of the Gd2–Gd2 pairs at 3.61 Å.", "This is the lowest state found from 79 collinear starts. The list's distances and energies, per Gd or Co atom, are from rougher runs with fewer k-points, on the structure relaxed from parallel spins. With the two compared states relaxed and with the full k-points, this state lies 14.9 meV per Gd or Co atom below the state that parallel spins led to. Some spins of a parallel start turned over by themselves, so there is no relaxed parallel state to compare with. The list leaves out further states, from +0.3 up.", "In its magnetic order, a distortion strains the crystal by up to 0.8% and shifts atoms by up to 0.05 Å, which is averaged out in the structure that is given."]}}